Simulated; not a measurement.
{"material": "amorphous Co₅₀Nb₂₀Ni₁₅Si₁₅", "nominal_atomic_percent": {"Co": 50.0, "Nb": 20.0, "Ni": 15.0, "Si": 15.0}, "how_its_cells_were_made": "The learned potential PET-OMat-S 1.0 cooled 4 melts of about 100 atoms (starting temperature 2000 to 2300 K) at 22 to 25 K/ps, with its pressure corrected to DFT's, to 45% of their starting temperature, and then to 300 K in a few ps. VASP, in r²SCAN at one k-point, with collinear spin from a ferromagnetic start, then relaxed each glass's atoms and volume at 0 K. So fast a quench leaves more disorder than a real glass has, and the composition may really crystallise or unmix.", "cell": "Number 2 of 4. One cell's values scatter about the glass's.", "atoms_in_the_cell": {"Co": 50, "Nb": 20, "Ni": 15, "Si": 15}, "structure": {"method": "A learned potential's quench, relaxed in r²SCAN by VASP.", "cubic_cell_side_angstrom": 10.695, "positions_angstrom": {"Co": [[9.85, 4.3, 4.69], [8.75, 2.31, 6.5], [4.33, 7.82, 9.56], [4.23, 6.96, 2.63], [9.84, 10.61, 6.9], [3.24, 3.62, 2.11], [6.31, 0.73, 3.74], [3.12, 10.0, 9.6], [7.11, 3.76, 0.39], [4.95, 2.94, 3.96], [1.29, 3.31, 5.98], [8.71, 0.17, 3.09], [9.8, 6.96, 6.1], [6.26, 1.88, 8.77], [0.95, 6.41, 7.71], [9.23, 6.84, 8.57], [1.25, 4.15, 3.62], [2.61, 2.38, 4.12], [3.51, 9.29, 5.54], [9.48, 3.85, 0.54], [1.63, 8.11, 9.45], [9.02, 8.22, 2.34], [7.79, 8.58, 0.14], [3.6, 2.82, 6.2], [8.25, 5.01, 9.38], [8.12, 0.38, 10.15], [7.44, 6.0, 6.84], [10.44, 1.49, 0.7], [1.05, 3.62, 1.21], [5.23, 6.22, 7.68], [2.99, 5.88, 9.12], [5.77, 7.3, 0.6], [2.31, 10.69, 3.85], [6.97, 3.92, 7.78], [2.74, 3.75, 10.26], [1.44, 1.52, 2.34], [5.39, 8.74, 7.41], [3.11, 5.26, 6.59], [2.11, 5.83, 2.26], [1.8, 9.99, 7.63], [0.41, 3.0, 9.55], [1.96, 0.88, 6.01], [7.23, 0.14, 7.58], [0.51, 7.48, 1.47], [4.01, 5.52, 0.58], [6.87, 7.35, 9.0], [4.22, 0.79, 4.82], [7.23, 9.03, 4.08], [5.85, 5.34, 9.84], [8.09, 0.25, 5.34]], "Nb": [[6.74, 10.06, 1.67], [10.51, 1.27, 4.68], [9.78, 4.57, 7.36], [0.15, 0.06, 9.34], [4.25, 0.43, 7.44], [5.29, 7.22, 5.12], [7.83, 8.44, 6.65], [0.46, 5.63, 10.18], [8.28, 6.46, 4.17], [2.42, 8.48, 3.01], [8.18, 6.25, 0.83], [5.79, 5.05, 2.58], [1.0, 8.89, 5.53], [3.08, 7.76, 7.37], [8.77, 2.41, 9.19], [4.05, 1.01, 2.05], [6.19, 2.03, 6.09], [1.57, 9.89, 0.87], [4.5, 3.64, 8.29], [5.95, 9.88, 9.62]], "Ni": [[8.12, 2.35, 4.09], [8.3, 1.78, 1.45], [2.3, 1.85, 8.33], [6.16, 1.45, 0.39], [5.44, 4.61, 5.79], [4.81, 9.41, 3.4], [4.23, 9.21, 1.04], [2.68, 6.91, 4.78], [10.11, 2.78, 2.75], [8.64, 9.29, 8.77], [8.23, 4.28, 2.67], [0.21, 6.95, 3.86], [10.1, 8.28, 10.34], [0.18, 9.85, 3.02], [4.12, 1.42, 9.95]], "Si": [[3.65, 4.88, 4.28], [6.46, 2.54, 2.36], [2.75, 7.39, 0.58], [0.96, 5.61, 5.58], [10.62, 8.49, 7.87], [4.85, 3.34, 0.44], [10.32, 5.35, 2.26], [9.51, 10.07, 1.0], [9.38, 9.01, 4.54], [1.98, 1.63, 10.68], [6.48, 7.57, 2.67], [7.64, 4.17, 5.39], [0.15, 1.97, 7.43], [1.74, 4.19, 8.11], [5.84, 9.98, 5.57]]}}, "density": {"method": "The volume that VASP's r²SCAN gave after the learned potential's quench.", "known_error": "Against 31 measured amorphous metals it was 3% high on average, and its root-mean-square error in a change was 9%.", "g_per_cm3": 8.29}}